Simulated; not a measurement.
{"formula": "CdInI3", "space_group": "C2/m", "property": "relaxed structure and formation energy", "method": {"name": "r²SCAN+rVV10", "program": "our DFT code"}, "notes": ["A learned potential took the relaxation's first steps, and DFT finished it. No distortion of lower symmetry was looked for, except any that an order of spins or orbitals brings, so the crystal may be unstable against one.", "The values with spin–orbit coupling rest on a further run, with no atom moved. All the others leave it out. In our tests on six compounds, our DFT code and VASP differed by 0.01 eV per atom on average in the coupling's effect on the formation energy.", "The hull is built from a list of measured and predicted phases of these elements, in the same method. Most of those were relaxed by a learned potential and then loosely by DFT, which in a few left the potential's cell as it was.", "A label such as I1 counts that element's sites, in the structure's order.", "The formation energy is relative to hcp Cd, fcc In and solid I₂.", "The gap of a halide in r²SCAN+rVV10 is typically 25 to 35% too narrow, by our tests."], "structure": {"cell": {"a": 14.066, "b": 10.983, "c": 5.191, "beta": 91.5}, "sites": [["Cd", "4g", 0, 0.1816, 0], ["In", "4i", 0.2882, 0, 0.8385], ["I", "4i", 0.1126, 0, 0.2696], ["I", "8j", 0.1332, 0.3042, 0.7212]], "relaxed_in": "r²SCAN+rVV10", "before_relaxation": {"source": "a calculated one from the Alexandria database", "space_group": "C2/m", "cell": {"a": 14.358, "b": 11.038, "c": 5.639, "beta": 90.81}, "sites": [["Cd", "4g", 0, 0.1812, 0], ["In", "4i", 0.2839, 0, 0.8557], ["I", "4i", 0.1092, 0, 0.2603], ["I", "8j", 0.1329, 0.3038, 0.7404]]}}, "values": {"formation_energy_eV_per_atom": -0.582, "energy_above_hull_meV_per_atom": 53, "cohesive_energy_eV_per_atom": 2.25, "band_gap_eV": 2.38, "gap_is_direct": false, "least_direct_gap_eV": 2.39, "density_g_per_cm3": 5.04, "volume_Å3_per_atom": 40.09, "magnetic_order": "none", "formation_energy_with_spin_orbit_eV_per_atom": -0.567, "band_gap_with_spin_orbit_eV": 2.29, "least_direct_gap_with_spin_orbit_eV": 2.29, "dimensions_of_bonding": 3, "is_polar": false, "nearest_neighbours_Å": {"Cd–I": 2.75, "In–I": 3.31}, "neighbours": {"Cd": "4 I (2 at 2.75 and 2 at 2.89 Å) [CdI₄ tetrahedron, angles 93 to 121°]", "In": "6 I (2 at 3.31, 1 at 3.38 and 3 at 3.80 Å) [2 more I at 4.03 Å]", "I1": "2 Cd at 2.89 Å (87° apart) and 2 In at 3.38 and 3.80 Å", "I2": "1 Cd at 2.75 Å and 2 In at 3.31 and 3.80 Å"}, "shortest_distances_of_other_pairs_Å": {"Cd–Cd": 3.99}, "lowest_mixture_of_other_formulas": [{"formula": "CdI2", "space_group": "P6_3mc", "share_of_atoms": 0.6, "formation_energy_eV_per_atom": -0.71, "structure_is_from": "the Materials Project"}, {"formula": "InI", "space_group": "Cmcm", "share_of_atoms": 0.4, "formation_energy_eV_per_atom": -0.522, "structure_is_from": "the Materials Project"}], "energy_above_that_mixture_meV_per_atom": 53}, "notes_on_the_results": {"notes": ["Through its 4 I, Cd shares an edge with 1 Cd, and corners with 8 In. Through its 6 I, In shares faces with 2 In, and corners with 8 Cd.", "The crystal's strongest bonds, judged by their lengths, formed layers before its relaxation, and now form a three-dimensional network. A bond that joins them, In–I, has shortened from 4.16 to 3.80 Å.", "Another structure of this formula, one built by analogy in space group Pnma, lies 40 meV per atom below the crystal. That structure has a formation energy of −0.622 eV per atom and 36.1 Å³ per atom, and is listed with 20 atoms in its primitive cell. On its own mesh of k-points, that structure's gap is 1.9 eV in r²SCAN+rVV10.", "No moments survive from a start with parallel spins.", "The band gap is indirect, from a point near k = (0.01, 0, 0.3) to a point near k = (0, 0, 0.25). At their nearest, the two edges' k-points lie 0.07 Å⁻¹ apart. The least direct gap lies at a point near k = (0.02, 0, 0.28). Here k is in the reciprocal axes of the conventional cell."], "on_the_method": {"known_error": "On compounds with a large volume per atom in our tests, it missed measured formation enthalpies by 0.06 eV per atom and volumes by 1.7% on average. Its competing phases and elements may have used any of our builds. Put on one zero, their energies agreed within 0.13 meV per atom in nine of ten, but about one magnetic run in fifty ended in another state."}}, "run_times": {"relaxation_and_ground_state": ["The learned potential PET-MAD, first guess at the structure, which DFT may not use (10 atoms): 11 s on 4 vCPUs (AMD EPYC).", "Our DFT code, r²SCAN+rVV10 single point, 2 runs (10 atoms): 5 s (16 k-points) and 12 s (24 k-points, spin-polarised) on 4 vCPUs (AMD EPYC).", "Our DFT code, r²SCAN+rVV10 relaxation, 2 runs (10 atoms): 10 s (120 k-points, 2 steps) and 16 s (24 k-points, 8 steps) on 16 vCPUs (Intel Xeon).", "Our DFT code, r²SCAN+rVV10 single point with band energies (10 atoms, 30 k-points, bands at 69 k-points): 17 s on 16 vCPUs (Intel Xeon).", "Our DFT code, r²SCAN+rVV10 single point with band energies, 3 runs (10 atoms, 30 k-points): from 9 s (bands at 15 k-points) to 10 s (bands at 20 k-points) on 4 vCPUs (AMD EPYC), summing to 28 s.", "Our DFT code, r²SCAN+rVV10+SOC single point with band energies (10 atoms, 16 k-points, bands at 14 k-points): 33 s on 16 vCPUs (Intel Xeon).", "Together these used 24 vCPU-minutes."]}}